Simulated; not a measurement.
{"material": "ZnO with Ca on 8.33% of the cation sites, as a (0001) film at +2% biaxial strain", "series": ["ZnO with 4 X on cation sites, in a cell of 48 formula units, as a film at +2% strain: the element X changes", "ZnO with 4 Ca on cation sites, in a cell of 48 formula units, as a film: the strain changes", "ZnO with n Ca on cation sites, in a cell of 48 formula units, as a film at +2% strain: the number n changes"], "method": "Plane-wave PAW DFT in our DFT code, with static nuclei, in a neutral periodic cell of 48 formula units, Zn44Ca4O48. Structures were searched with the learned potential PET-MAD, which also proposed the steps, and relaxed on r²SCAN+rVV10's forces at the k-point (¼, ¼, ¼). Values in r²SCAN, PBEsol and LDA are each relaxed again in that functional, on its own lattice, and HSE06's are single points on the r²SCAN+rVV10 structures. Energies, gaps and charges are taken on four k-points that include Γ, after a search for lower electronic states, which also tries spin in the main method, and in the others if the gap is narrow. A gap is between the last filled and the first empty level there, a defect's included. The smooth cutoff is centred at 570 eV, or 510 eV in HSE06. The film is a bulk cell with no surfaces, whose plane is held at this strain from the same composition's stress-free wurtzite phase (positive is tensile). Its height is free. The cations are in one fixed quasi-random arrangement. Coordinations are Hoppe's effective ones, with their weighted bond lengths. The dopants' and vacancies' sites aren't searched again in the reversed state, so it can differ in energy. Uniform reversal is a climbing elastic band on which the columns of atoms along c are held in step. The atoms are otherwise free. A barrier is its top over the starting state. That top wasn't tested for a second unstable direction, so a lower way may lie beside it. The polarisation is half the charge that a reversal moves along c, by Berry phases. Those phases, and the images' and the reversed state's energies, are at (¼, ¼, ¼). The steepest slope is the field along c at which the band's own path would run downhill throughout. Nothing is relaxed in a field, so it only estimates the intrinsic coercive field. Real films switch by nuclei and moving walls, at lower fields. The free path holds no atoms, and its barrier depends on the cell's size. It was searched with PET-MAD, on which its way between the saddles rests. The other methods have only the saddle that is highest in the main one.", "known_errors": ["The checks against measurements give mean differences, for r²SCAN+rVV10 unless another method is named. Our marks were set beforehand. A value's is in brackets, and changes between compositions or stresses have to be within 50% of their size, with 80% going the right way.", "The polarisation, against the remanent one of AlScN, AlBN, AlYN, AlGdN, GaScN and ZnMgO films: 7% off on 15 values (mark 10%); the changes are 37% off; 6 of 6 go the right way. This met our marks.", "The steepest slope of a uniform reversal's energy against its polarisation, in stress-free cells, against alloy films' coercive fields: 4.0 times as large on 9 values (mark 50%). This missed our marks. In clamped AlScN it's 6 times. Films switch by nuclei and moving walls.", "That slope's relative changes, against those of coercive fields: the changes are 39% off; 12 of 14 go the right way. This met our marks.", "Barriers have no measured values. Other dopants weren't checked, nor the effects of vacancies.", "VASP's r²SCAN+rVV10 differs by 1% on 6 barriers (of 228 meV per formula unit on average).", "In undoped crystals, on 24 barriers (of 409 meV per formula unit on average), the differences from the RPA are 3% for r²SCAN+rVV10, 4% for r²SCAN, 8% for PBEsol, 4% for LDA and 2% for HSE06.", "The free path is searched twice, the second time harder, and the lower sound one is kept. ", "Our DFT code warns that the Berry phases' mesh is coarse, but 2×2×4 k-points changed 7 polarisations by 0.2% at most.", "Another quasi-random arrangement of the dopants changed 12 uniform barriers by 4% on average, and 19 meV per formula unit at most."], "starting_state": {"r²SCAN+rVV10": {"a_A": 3.337, "c_A": 5.074, "c_over_a": 1.521, "mean_u": 0.3964, "least_and_most_buckling_of_a_column_A": [0.39, 0.56], "volume_per_cation_site_A3": 24.46, "by_element": {"Zn": {"coordination": 4.0, "bond_A": 1.984, "bader_charge_e": 1.28}, "Ca": {"coordination": 4.2, "bond_A": 2.225, "bader_charge_e": 1.54}, "O": {"coordination": 3.9, "bond_A": 1.993, "bader_charge_e": -1.3}}, "mean_stress_in_the_plane_GPa": 3.6}, "gap_eV": {"r²SCAN+rVV10": 1.47, "HSE06": 2.79}}, "uniform_reversal": {"by the layered hexagonal structure": {"motion": "Each buckled layer flattens, and buckles the other way.", "barrier_meV_per_formula_unit": {"r²SCAN+rVV10": 129.0, "r²SCAN": 133.3, "PBEsol": 135.1, "LDA": 142.4, "HSE06": 165.4}, "polarisation_uC_per_cm2": {"r²SCAN+rVV10": 71.1, "r²SCAN": 71.1, "PBEsol": 72.4, "LDA": 74.0}, "steepest_slope_as_a_field_there_and_back_MV_per_cm": {"r²SCAN+rVV10": [17.2, 17.2], "r²SCAN": [17.4, 17.4], "PBEsol": [17.3, 17.5], "LDA": [18.8, 18.8]}, "reversed_state's_energy_meV_per_formula_unit": {"r²SCAN+rVV10": 0.0, "r²SCAN": 0.0, "PBEsol": -0.1, "LDA": -0.1}, "r²SCAN+rVV10": {"anions'_mean_travel_against_the_cations_A": 1.051, "effective_charge_of_an_anion_over_that_travel_e": -2.07, "images": {"charge_switched_uC_per_cm2": [0.0, 5.9, 14.3, 26.2, 40.8, 56.1, 71.1, 86.3, 101.5, 116.0, 127.8, 136.2, 142.2], "energy_meV_per_formula_unit": [0.0, 6.5, 25.9, 56.5, 92.2, 119.4, 129.2, 119.3, 92.1, 56.7, 26.1, 6.6, 0.0], "largest_force_left_eV_per_A": 0.04}}, "top": {"r²SCAN+rVV10": {"a_A": 3.337, "c_A": 4.697, "c_over_a": 1.408, "mean_u": 0.5, "least_and_most_buckling_of_a_column_A": [0.0, 0.0], "volume_per_cation_site_A3": 22.64, "by_element": {"Zn": {"coordination": 3.5, "bond_A": 1.938, "bader_charge_e": 1.3}, "Ca": {"coordination": 4.6, "bond_A": 2.189, "bader_charge_e": 1.51}, "O": {"coordination": 3.5, "bond_A": 1.949, "bader_charge_e": -1.32}}, "mean_stress_in_the_plane_GPa": -10.4}, "gap_eV": {"r²SCAN+rVV10": 1.71, "HSE06": 3.09}}}}, "lowest_free_path_found": {"search": "PET-MAD relaxed 10 paths, towards 1 reversed state. The one that was kept, by its r²SCAN+rVV10 top, began as the route by the layered hexagonal structure, taken by single columns. It has 15 high summits in PET-MAD, of which r²SCAN+rVV10 refined 2.", "barrier_meV_per_formula_unit": {"r²SCAN+rVV10": 47.4, "r²SCAN": 43.9, "PBEsol": 42.6, "LDA": 48.1, "HSE06": 43.1}, "r²SCAN+rVV10": {"barrier_eV_per_cell": 2.28, "barrier_over_the_lowest_uniform_one": 0.37, "columns_at_the_top": {"under a fifth of the way": 8, "on their way": 1, "over four fifths of the way": 15}}, "top": {"r²SCAN+rVV10": {"a_A": 3.337, "c_A": 5.111, "c_over_a": 1.532, "mean_u": 0.5348, "least_and_most_buckling_of_a_column_A": [-0.59, 0.57], "volume_per_cation_site_A3": 24.64, "by_element": {"Zn": {"coordination": 3.9, "bond_A": 1.976, "bader_charge_e": 1.28}, "Ca": {"coordination": 4.3, "bond_A": 2.229, "bader_charge_e": 1.55}, "O": {"coordination": 3.8, "bond_A": 1.985, "bader_charge_e": -1.31}}, "mean_stress_in_the_plane_GPa": 2.0}, "gap_eV": {"r²SCAN+rVV10": 1.48, "HSE06": 2.82}}}, "changes": {"from": "ZnO with Ca on 8.33% of the cation sites, as a (0001) film at 0% biaxial strain", "the barrier to uniform reversal by the layered hexagonal structure, in meV per formula unit": {"r²SCAN+rVV10": -90.2, "r²SCAN": -84.3, "PBEsol": -82.1, "LDA": -92.5, "HSE06": -86.8, "methods_agree_on_the_sign": "yes"}, "the barrier on the lowest free path found, in meV per formula unit": {"r²SCAN+rVV10": -11.7, "r²SCAN": -9.8, "PBEsol": -9.6, "LDA": -11.4, "HSE06": -7.5, "methods_agree_on_the_sign": "yes"}, "the polarisation that reverses by the layered hexagonal structure, in μC/cm²": {"r²SCAN+rVV10": -9.6, "r²SCAN": -9.2, "PBEsol": -9.0, "LDA": -9.7, "methods_agree_on_the_sign": "yes"}}, "r²SCAN+rVV10_structure_at_the_top_by_the_layered_hexagonal_structure": {"cell_A": [[10.01, 0.0, 0.0], [0.0, 11.558, 0.0], [0.0, 0.0, 9.395]], "fractional_positions": {"Zn": "0.0008 0.0018 0.9745; 0.1664 0.2513 0.9750; 0.0024 0.1682 0.2210; 0.1635 0.4178 0.2203; 0.9937 0.0031 0.4734; 0.1608 0.2497 0.4727; 0.9999 0.1686 0.7275; 0.1623 0.4155 0.7251; 0.9994 0.4993 0.9725; 0.1651 0.7496 0.9731; 0.0027 0.6648 0.2208; 0.1629 0.9143 0.2212; 0.9914 0.5001 0.4752; 0.1582 0.7487 0.4744; 0.9990 0.6645 0.7277; 0.1607 0.9155 0.7262; 0.3312 0.9987 0.9740; 0.4999 0.2449 0.9765; 0.3299 0.1679 0.2199; 0.4979 0.4102 0.2222; 0.5056 0.2456 0.4727; 0.3283 0.1625 0.7292; 0.3324 0.5012 0.9731; 0.4990 0.7524 0.9721; 0.3303 0.6692 0.2182; 0.4997 0.9229 0.2204; 0.5051 0.7514 0.4765; 0.3307 0.6738 0.7280; 0.5021 0.9175 0.7277; 0.6681 0.9993 0.9731; 0.8337 0.2488 0.9761; 0.6680 0.1662 0.2211; 0.8362 0.4111 0.2214; 0.6737 0.0013 0.4755; 0.8337 0.2491 0.4724; 0.6723 0.1606 0.7273; 0.8373 0.4142 0.7272; 0.6692 0.4993 0.9748; 0.8366 0.7524 0.9728; 0.8367 0.9229 0.2225; 0.6729 0.4997 0.4753; 0.8366 0.7523 0.4766; 0.6704 0.6725 0.7273; 0.8374 0.9175 0.7263", "Ca": "0.3314 0.9988 0.4740; 0.5040 0.4119 0.7276; 0.3292 0.5038 0.4711; 0.6685 0.6675 0.2234", "O": "0.0025 0.0045 0.2181; 0.1659 0.2518 0.2180; 0.9982 0.1659 0.4780; 0.1465 0.4109 0.4670; 0.0003 0.0033 0.7299; 0.1669 0.2507 0.7296; 0.0001 0.1682 0.9705; 0.1673 0.4176 0.9791; 0.9971 0.5005 0.2183; 0.1652 0.7490 0.2173; 0.9971 0.6628 0.4782; 0.1455 0.9100 0.4709; 0.0000 0.4993 0.7295; 0.1623 0.7513 0.7303; 0.9988 0.6655 0.9703; 0.1657 0.9161 0.9767; 0.3297 0.0012 0.2239; 0.4988 0.2448 0.2183; 0.3320 0.1843 0.4733; 0.5154 0.4099 0.4763; 0.3298 0.9953 0.7244; 0.5010 0.2271 0.7303; 0.3308 0.1651 0.9757; 0.4987 0.4147 0.9735; 0.3342 0.5009 0.2228; 0.4851 0.7607 0.2173; 0.3326 0.6884 0.4753; 0.5188 0.9125 0.4788; 0.3189 0.5084 0.7219; 0.5013 0.7499 0.7313; 0.3333 0.6669 0.9716; 0.4994 0.9194 0.9690; 0.6677 0.9999 0.2184; 0.8356 0.2461 0.2265; 0.6699 0.1646 0.4695; 0.8322 0.4132 0.4741; 0.6703 0.9964 0.7304; 0.8324 0.2493 0.7221; 0.6689 0.1661 0.9789; 0.8347 0.4139 0.9745; 0.6666 0.4827 0.2170; 0.8517 0.7608 0.2277; 0.6693 0.6652 0.4744; 0.8340 0.9165 0.4760; 0.6846 0.5098 0.7325; 0.8369 0.7528 0.7216; 0.6684 0.6686 0.9758; 0.8350 0.9174 0.9730"}}, "run_times": ["one route's r²SCAN+rVV10 relaxations and elastic bands in our DFT code, with starts and steps from PET-MAD (96 atoms): 697 s on 8 vCPUs (AMD EPYC 9755).", "a search for paths with PET-MAD, and its r²SCAN+rVV10 saddles in our DFT code, 2 runs (96 atoms): 1,569 to 5,119 s each on 16 vCPUs (AMD EPYC 9755, Intel Xeon 6975P-C).", "r²SCAN+rVV10 single points in our DFT code, with a search for lower electronic states and Bader charges (96 atoms): 437 s on 8 vCPUs (AMD EPYC 9755).", "the phases, bands and saddle relaxed again in r²SCAN, in our DFT code, with steps from PET-MAD (96 atoms): 426 s on 8 vCPUs (AMD EPYC 9755).", "r²SCAN single points in our DFT code, with a search for lower electronic states (96 atoms): 128 s on 8 vCPUs (AMD EPYC 9755).", "the phases, bands and saddle relaxed again in PBEsol, in our DFT code, with steps from PET-MAD (96 atoms): 549 s on 8 vCPUs (AMD EPYC 9755).", "PBEsol single points in our DFT code, with a search for lower electronic states (96 atoms): 102 s on 8 vCPUs (AMD EPYC 9755).", "the phases, bands and saddle relaxed again in LDA, in our DFT code, with steps from PET-MAD (96 atoms): 417 s on 8 vCPUs (AMD EPYC 9755).", "LDA single points in our DFT code, with a search for lower electronic states (96 atoms): 93 s on 8 vCPUs (AMD EPYC 9755).", "HSE06 single points in our DFT code, with a search for lower electronic states (96 atoms): 28 s on one H100.", "r²SCAN+rVV10 single points in our DFT code, with a search for lower electronic states and Berry phases (96 atoms): 236 s on 8 vCPUs (AMD EPYC 9755).", "r²SCAN single points in our DFT code, with a search for lower electronic states and Berry phases (96 atoms): 199 s on 8 vCPUs (AMD EPYC 9755).", "PBEsol single points in our DFT code, with a search for lower electronic states and Berry phases (96 atoms): 183 s on 8 vCPUs (AMD EPYC 9755).", "LDA single points in our DFT code, with a search for lower electronic states and Berry phases (96 atoms): 205 s on 8 vCPUs (AMD EPYC 9755)."]}